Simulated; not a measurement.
{"material": "amorphous Al₀.₆Ta₀.₄O₁.₉ on monolayer WSe₂", "family": "amorphous insulators on monolayer channels", "design": {"channel": "WSe2", "host": "Al", "guest": "Ta", "share": 0.4, "nitrogen": 0}, "what": "one cell of amorphous Al₀.₆Ta₀.₄O₁.₉", "formula": "Al23Ta15O72", "method": "Quenched from the melt with the learned potential PET-MAD, which also gave the vibrations, and relaxed with its cell in r²SCAN (our DFT code). The gap with vibrations is from one snapshot, so its difference from the gap at rest is noisy. A gap is at Γ. It passes over one filled level for every 20 anions, and up to as many empty ones that are spread over fewer than ten atoms. The optical permittivity is from r²SCAN in VASP.", "check_against_measurements": {"summary": "This method failed its check, against 20 barriers for holes by photoemission on MoS₂ and WS₂ of one or more layers. A change of insulator was 1.31 eV off (root mean square), where 0.5 was allowed and predicting no change gives 1.28. The values were 1.0 eV off, and the worst, one each of TiO₂ and ZnO, 2.5 eV. Three changes of channel on silica were 0.95 eV off, against 0.57. Six conduction edges by internal photoemission were from 0.4 eV too low to 1.4 eV too high. These figures are from before hydrogen was tethered to the anions in the melt. The channel's gap, which the barrier for electrons subtracts, is unchecked, as are the density, the permittivity and the bonds.", "properties": {}}, "caveats": ["By our own rule, a cell is partly crystallised if its cations' strongest Bragg peak is over half a perfect crystal's. Glassy ones have 0.15 to 0.4 of it, and some lie between.", "The hybrid's gaps of these glasses can miss those of real films by about 2 eV either way. Silica's is 9.9 eV against a measured 8.9 (Afanas'ev and Stesmans, 2000)."], "quench_ps": 13.8, "partly_crystallised": false, "density_g_cm3": 4.733, "optical_permittivity_zz": 3.047, "gap_ev": {"r2scan": 4.244, "hse06": 5.375, "dielectric_dependent_pbe0": 6.905, "dielectric_dependent_pbe0_with_vibrations": 6.418}, "cations": {"Al": {"anions_around": 4.217, "median_bond_angstrom": 1.776}, "Ta": {"anions_around": 5.4, "median_bond_angstrom": 1.926}}, "largest_force_left_ev_angstrom": 0.057, "structure_from_learned_potential": {"lattice_angstrom": [[11.679, 0.0, 0.0], [0.0, 11.679, 0.0], [0.0, 0.0, 11.679]], "sites_fractional": [["O", 0.7908, 0.6539, 0.2703], ["Ta", 0.3367, 0.8904, 0.3733], ["O", 0.3651, 0.0536, 0.375], ["O", 0.0009, 0.6571, 0.1825], ["O", 0.2463, 0.5941, 0.1621], ["Ta", 0.2924, 0.9425, 0.703], ["Ta", 0.2851, 0.2122, 0.178], ["Ta", 0.163, 0.2428, 0.8957], ["Al", 0.0117, 0.7962, 0.0934], ["O", 0.7625, 0.7909, 0.8633], ["Al", 0.0555, 0.9676, 0.8716], ["O", 0.7415, 0.6396, 0.7], ["O", 0.9332, 0.1921, 0.6577], ["O", 0.7226, 0.516, 0.0767], ["O", 0.3683, 0.7439, 0.0026], ["O", 0.4272, 0.3484, 0.809], ["Al", 0.5094, 0.4702, 0.8384], ["O", 0.7706, 0.2727, 0.9957], ["O", 0.3823, 0.1834, 0.5763], ["O", 0.1107, 0.6288, 0.8516], ["Al", 0.5015, 0.2528, 0.5073], ["Al", 0.0209, 0.5036, 0.8694], ["Al", 0.89, 0.307, 0.5757], ["O", 0.3461, 0.9345, 0.55], ["O", 0.1829, 0.0478, 0.6373], ["O", 0.4244, 0.1443, 0.1653], ["O", 0.1747, 0.1066, 0.2057], ["Al", 0.3502, 0.4271, 0.384], ["O", 0.0941, 0.6053, 0.3617], ["O", 0.7401, 0.2021, 0.245], ["O", 0.7504, 0.1712, 0.7803], ["Al", 0.4862, 0.5286, 0.5599], ["O", 0.3135, 0.8398, 0.2249], ["O", 0.7116, 0.8071, 0.5312], ["O", 0.0788, 0.1117, 0.9142], ["Ta", 0.8181, 0.124, 0.3632], ["O", 0.6211, 0.7315, 0.0684], ["Al", 0.9994, 0.5377, 0.5749], ["O", 0.0889, 0.3921, 0.2661], ["O", 0.2235, 0.4419, 0.4626], ["Al", 0.488, 0.6426, 0.3349], ["O", 0.1639, 0.2186, 0.4424], ["O", 0.359, 0.6097, 0.5828], ["O", 0.083, 0.3645, 0.8415], ["Ta", 0.2489, 0.0958, 0.4934], ["Al", 0.5774, 0.7587, 0.4993], ["Al", 0.7444, 0.6715, 0.125], ["Al", 0.6882, 0.3014, 0.7322], ["O", 0.7874, 0.3884, 0.6593], ["O", 0.854, 0.0197, 0.5283], ["O", 0.9652, 0.0971, 0.3163], ["Ta", 0.2242, 0.6207, 0.4761], ["O", 0.512, 0.5373, 0.9746], ["Al", 0.1088, 0.3575, 0.4131], ["Ta", 0.9289, 0.675, 0.3477], ["O", 0.049, 0.8878, 0.2018], ["O", 0.568, 0.6112, 0.4625], ["O", 0.12, 0.6228, 0.5922], ["O", 0.5207, 0.5387, 0.7044], ["O", 0.6168, 0.1095, 0.0859], ["O", 0.1838, 0.8967, 0.8332], ["O", 0.0587, 0.4893, 0.0287], ["O", 0.1717, 0.9793, 0.3992], ["Ta", 0.2352, 0.7187, 0.877], ["Al", 0.8013, 0.8965, 0.4562], ["O", 0.8643, 0.4904, 0.8888], ["O", 0.6559, 0.4049, 0.8444], ["O", 0.7819, 0.0103, 0.9563], ["O", 0.5424, 0.7352, 0.8315], ["O", 0.156, 0.7585, 0.0311], ["Ta", 0.5794, 0.2096, 0.2124], ["O", 0.9187, 0.822, 0.4014], ["Al", 0.5739, 0.4959, 0.108], ["Ta", 0.6764, 0.7839, 0.731], ["O", 0.3437, 0.606, 0.8335], ["O", 0.5707, 0.2548, 0.6455], ["Ta", 0.4376, 0.2001, 0.7531], ["O", 0.4609, 0.3981, 0.4852], ["O", 0.8978, 0.5948, 0.481], ["O", 0.2417, 0.2768, 0.0346], ["O", 0.559, 0.3496, 0.1454], ["Ta", 0.6945, 0.1403, 0.9493], ["O", 0.4063, 0.0291, 0.7659], ["O", 0.9593, 0.9741, 0.7571], ["Al", 0.7597, 0.4202, 0.966], ["O", 0.4826, 0.7954, 0.3821], ["Ta", 0.1022, 0.5289, 0.1748], ["O", 0.5501, 0.1659, 0.8641], ["O", 0.9629, 0.5235, 0.7158], ["O", 0.0018, 0.3923, 0.5163], ["O", 0.7348, 0.9865, 0.3545], ["O", 0.5475, 0.2113, 0.3725], ["Al", 0.8163, 0.5181, 0.7426], ["Al", 0.0807, 0.0067, 0.2766], ["Ta", 0.8472, 0.0563, 0.6876], ["Al", 0.4306, 0.6765, 0.7201], ["O", 0.3576, 0.5744, 0.3609], ["Al", 0.8305, 0.8678, 0.9674], ["O", 0.9812, 0.8852, 0.9677], ["O", 0.8513, 0.7711, 0.0809], ["O", 0.2452, 0.7742, 0.4398], ["O", 0.2716, 0.2012, 0.7915], ["O", 0.5243, 0.7706, 0.6355], ["O", 0.8064, 0.2439, 0.4695], ["Al", 0.5132, 0.697, 0.9755], ["O", 0.3147, 0.7817, 0.7316], ["O", 0.534, 0.5806, 0.2162], ["Al", 0.2753, 0.7384, 0.1216], ["O", 0.3267, 0.3263, 0.2804], ["O", 0.72, 0.9456, 0.7076]]}, "structure_after_r2scan": {"lattice_angstrom": [[11.741, -0.007, -0.223], [-0.007, 11.453, -0.034], [-0.223, -0.034, 11.71]], "sites_fractional": [["O", 0.8002, 0.6827, 0.2673], ["Ta", 0.3339, 0.8929, 0.3711], ["O", 0.3412, 0.0659, 0.3634], ["O", 0.996, 0.6403, 0.1672], ["O", 0.2472, 0.5822, 0.1565], ["Ta", 0.2954, 0.9413, 0.7009], ["Ta", 0.2821, 0.1755, 0.1969], ["Ta", 0.1698, 0.2406, 0.907], ["Al", 0.0148, 0.7837, 0.0883], ["O", 0.7695, 0.7958, 0.8593], ["Al", 0.0606, 0.9639, 0.8706], ["O", 0.7401, 0.6446, 0.696], ["O", 0.9319, 0.1984, 0.6649], ["O", 0.7241, 0.524, 0.0797], ["O", 0.3697, 0.7407, 0.0025], ["O", 0.4259, 0.3549, 0.7998], ["Al", 0.5057, 0.4795, 0.8366], ["O", 0.7732, 0.2829, 0.003], ["O", 0.3752, 0.1846, 0.575], ["O", 0.1208, 0.62, 0.8505], ["Al", 0.4979, 0.2453, 0.5066], ["Al", 0.0252, 0.4968, 0.8658], ["Al", 0.8894, 0.3138, 0.5793], ["O", 0.3451, 0.9449, 0.5468], ["O", 0.181, 0.0482, 0.6422], ["O", 0.4263, 0.1263, 0.1668], ["O", 0.1631, 0.0692, 0.2003], ["Al", 0.3439, 0.418, 0.3823], ["O", 0.1059, 0.616, 0.349], ["O", 0.7355, 0.203, 0.2465], ["O", 0.7535, 0.1792, 0.7856], ["Al", 0.489, 0.5258, 0.5567], ["O", 0.3088, 0.8348, 0.2246], ["O", 0.7095, 0.8108, 0.5363], ["O", 0.0821, 0.11, 0.912], ["Ta", 0.8149, 0.1226, 0.3644], ["O", 0.6266, 0.7487, 0.0642], ["Al", 0.9977, 0.5499, 0.5725], ["O", 0.077, 0.3899, 0.2693], ["O", 0.2206, 0.4387, 0.4598], ["Al", 0.4838, 0.6422, 0.3328], ["O", 0.1435, 0.2159, 0.4469], ["O", 0.3631, 0.6073, 0.5784], ["O", 0.0924, 0.3599, 0.8355], ["Ta", 0.2353, 0.0962, 0.4971], ["Al", 0.5759, 0.7619, 0.499], ["Al", 0.747, 0.6832, 0.1229], ["Al", 0.6853, 0.3072, 0.7333], ["O", 0.7839, 0.3925, 0.6595], ["O", 0.8437, 0.0279, 0.5344], ["O", 0.9558, 0.084, 0.3123], ["Ta", 0.2255, 0.6177, 0.4726], ["O", 0.5168, 0.5419, 0.976], ["Al", 0.0973, 0.3593, 0.4156], ["Ta", 0.9454, 0.7023, 0.3348], ["O", 0.0343, 0.8482, 0.2261], ["O", 0.5664, 0.6117, 0.4607], ["O", 0.1253, 0.6255, 0.5873], ["O", 0.5261, 0.5411, 0.7008], ["O", 0.6165, 0.1155, 0.0814], ["O", 0.1881, 0.8921, 0.8323], ["O", 0.0621, 0.472, 0.0228], ["O", 0.1621, 0.972, 0.4066], ["Ta", 0.2425, 0.7157, 0.8739], ["Al", 0.7988, 0.898, 0.4616], ["O", 0.8678, 0.4938, 0.8865], ["O", 0.655, 0.4113, 0.8455], ["O", 0.7908, 0.0186, 0.9616], ["O", 0.5434, 0.7407, 0.8301], ["O", 0.1583, 0.7548, 0.0294], ["Ta", 0.5744, 0.2065, 0.2137], ["O", 0.9255, 0.8411, 0.4151], ["Al", 0.5765, 0.4996, 0.1119], ["Ta", 0.6752, 0.7905, 0.7305], ["O", 0.3545, 0.6027, 0.8282], ["O", 0.57, 0.2517, 0.6448], ["Ta", 0.4379, 0.2016, 0.7533], ["O", 0.4591, 0.3932, 0.4826], ["O", 0.9153, 0.6134, 0.4635], ["O", 0.2373, 0.2549, 0.0579], ["O", 0.5535, 0.354, 0.1562], ["Ta", 0.699, 0.148, 0.9525], ["O", 0.4147, 0.0231, 0.7631], ["O", 0.9565, 0.9694, 0.7598], ["Al", 0.7618, 0.4308, 0.9658], ["O", 0.4802, 0.7998, 0.3811], ["Ta", 0.1021, 0.5179, 0.1698], ["O", 0.5539, 0.1734, 0.8634], ["O", 0.9621, 0.5315, 0.7125], ["O", 0.9986, 0.4002, 0.5199], ["O", 0.7282, 0.9843, 0.356], ["O", 0.5475, 0.2006, 0.3752], ["Al", 0.8175, 0.5246, 0.7412], ["Al", 0.067, 0.9859, 0.2836], ["Ta", 0.8461, 0.0622, 0.6941], ["Al", 0.4334, 0.6777, 0.7141], ["O", 0.3577, 0.567, 0.3566], ["Al", 0.8386, 0.8744, 0.9646], ["O", 0.9901, 0.8905, 0.9747], ["O", 0.8575, 0.7699, 0.0704], ["O", 0.2537, 0.7748, 0.4404], ["O", 0.2837, 0.1915, 0.8151], ["O", 0.5212, 0.7766, 0.632], ["O", 0.814, 0.2502, 0.4654], ["Al", 0.5176, 0.7039, 0.9745], ["O", 0.313, 0.7774, 0.7261], ["O", 0.5347, 0.5972, 0.2099], ["Al", 0.278, 0.7281, 0.1197], ["O", 0.3151, 0.3042, 0.2907], ["O", 0.7142, 0.9554, 0.7108]]}, "run_times": ["r²SCAN and HSE06 on the channel in our DFT code, 2 runs (3 to 12 atoms): 24 to 45 s each on 16 vCPUs (AMD EPYC, Intel Xeon).", "melt, quench and vibrations of the glass with PET-MAD, 6 runs (110 atoms): 2,132 to 2,252 s each on 4 vCPUs (AMD EPYC).", "r²SCAN relaxation of the glass in our DFT code, 6 runs (110 atoms): 205 to 323 s each on 16 vCPUs (AMD EPYC, Intel Xeon).", "levels of the glass in our DFT code, once with HSE06 and twice with dielectric-dependent PBE0, 6 runs (110 atoms): 183 to 778 s each on 16 vCPUs (AMD EPYC, Intel Xeon).", "melt and quench of the film with PET-MAD, 16 runs (140 atoms): 968 to 2,696 s each on 4 vCPUs (AMD EPYC, Intel Xeon).", "relaxation of the sheet on the film with PET-MAD and D3, 16 runs (176 atoms): 265 to 704 s each on 4 vCPUs (AMD EPYC, Intel Xeon).", "r²SCAN+rVV10 relaxation of the stack in our DFT code, 16 runs (176 atoms): 73 to 151 s each on 16 vCPUs (AMD EPYC, Intel Xeon)."]}